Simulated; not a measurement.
{"formula": "HgTi(AsO4)2", "space_group": "C2/m", "property": "Bader charges", "method": {"name": "r²SCAN, with Bader's analysis of the density", "program": "our DFT code", "known_error": "In our tests on over 100 crystals, our DFT code's and VASP's mean charges of an element differed by 0.01 e in the median, and by about 0.3 e at most, in perchlorates, where our DFT code's match a calculation with all the electrons."}, "notes": ["Sites are numbered by element in the order of the structure's list, and are given only where an element's atoms differ by 0.05 e or more.", "A Bader charge is not an oxidation state: in a salt it's usually smaller, and in an alloy it also counts how the atoms share the space.", "Our own script averages the atoms' charges, and gives any maximum of the density on a bond between two like atoms of a non-metal or metalloid to those atoms.", "The values leave out spin–orbit coupling.", "The remaining notes are on the crystal's structure and ground state.", "The gap in r²SCAN is typically 20 to 30% too narrow, by our tests."], "structure": {"cell": {"a": 8.522, "b": 5.489, "c": 7.468, "beta": 97.95}, "sites": [["Hg", "2a", 0, 0, 0], ["Ti", "2c", 0, 0, 0.5], ["As", "4i", 0.3324, 0, 0.2895], ["O", "4i", 0.2129, 0, 0.4498], ["O", "4i", 0.2388, 0, 0.0755], ["O", "8j", 0.0497, 0.2511, 0.6883]], "relaxed_in": "r²SCAN", "starting_structure": "a calculated one, made by putting other elements into a structure from the Materials Project or the Crystallography Open Database and relaxing it with the learned potential PET-OMat"}, "values": {"mean_charges_e": {"Hg": 1.18, "Ti": 2.44, "As": 2.88, "O": -1.17}, "charges_of_unlike_sites_e": {"O1": -1.18, "O2": -1.09, "O3": -1.21}, "mean_basin_volumes_Å3": {"Hg": 22.1, "Ti": 6.8, "As": 7.8, "O": 15.3}}, "ground_state": {"method": "r²SCAN", "program": "our DFT code", "energy_above_hull_meV_per_atom": 0, "magnetic_order": "none"}, "notes_on_the_results": {"notes": ["The basins leave out 3% of the cell, where the density is under 0.001 electrons per bohr³."]}, "run_times": {"this_property": ["Our DFT code, r²SCAN single point with Bader charges (12 atoms, 240 k-points): 34 s on 4 vCPUs (Intel Xeon)."]}}